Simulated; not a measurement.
{"formula": "RbCaCoBr5", "space_group": "C2/c", "property": "refractive index and optical absorption", "method": {"name": "r²SCAN+U+rVV10 by independent particles, moved to HSE06's gap, without excitons, local fields, phonons or spin–orbit coupling", "program": "dft", "known_error": "We have no test on magnets, and in our tests on 54 other crystals with direct gaps over 1.2 eV, it missed the refractive index measured below the gap by 3% on average."}, "notes": ["In a magnet one shift for all transitions is crude, and those within an ion's own shell, which colour many such crystals, are missing.", "The onsets share the error of HSE06's gap. In our tests on 44 magnetic insulators of 3d metals, HSE06 missed the measured gap, mostly an edge of absorption, by 0.7 eV on average, and was usually too wide.", "The remaining notes are on the crystal's structure and ground state.", "In our tests on five chlorides and bromides, the gap in r²SCAN with a U was up to 1.5 eV too narrow.", "r²SCAN+U+rVV10 can choose the wrong magnetic order, or give one to a crystal that really has none."], "caution": "The crystal's structure or ground state is in some doubt; see the notes after the results.", "structure": {"cell": {"a": 9.349, "b": 12.505, "c": 10.083, "beta": 112.9}, "sites": [["Rb", "4e", 0, 0.3532, 0.25], ["Ca", "4a", 0, 0, 0], ["Co", "4e", 0, 0.6843, 0.25], ["Br", "4e", 0, 0.0891, 0.25], ["Br", "8f", 0.1206, 0.2101, 0.6211], ["Br", "8f", 0.1807, 0.4251, 0.9429]], "relaxed_in": "r²SCAN+U+rVV10 (U = 2.3 eV on Co)", "starting_structure": "a calculated one from the Alexandria database"}, "values": {"refractive_index_at_long_wavelengths": 1.72, "electronic_permittivity": 2.97, "refractive_index_at_589_nm": 1.76, "refractive_index_at_589_nm_by_polarisation": {"at 11° from a": 1.74, "along b": 1.76, "at 12° from c": 1.77}, "birefringence_at_long_wavelengths": 0.025, "birefringence_at_589_nm": 0.028, "abbe_number": 32, "onset_of_direct_absorption_at_1_per_μm_eV": 4.41, "onset_above_band_gap_eV": 0.02, "onset_of_direct_absorption_at_10_per_μm_eV": 4.55, "direct_absorption_at_589_nm_per_μm": 0, "efficiency_of_an_ideal_solar_cell_0.5_μm_thick_by_direct_absorption_percent": 0.0}, "ground_state": {"method": "r²SCAN+U+rVV10", "program": "dft", "energy_above_hull_meV_per_atom": 45, "magnetic_order": "antiferromagnetic", "kind_of_order_is_decided_in_this_method": false}, "notes_on_the_results": {"notes": ["Every transition is moved up by 0.98 eV, which makes the least direct gap 4.41 eV, as in HSE06. That is also its band gap, to within 0.02 eV.", "The transition across r²SCAN+U+rVV10's least direct gap is weak: its Kane energy 2|p|²/m is 0.06 eV, as a mean over polarisations. That is summed over the 4 transitions within about 0.03 eV of the lowest. The first transition at that point whose mean Kane energy is 1 eV or more lies 2.22 eV higher.", "Up to 11 eV, the mean ε₂, smoothed by 0.1 eV, has peaks of 0.78 at 4.9 eV, 4.2 at 7.6 eV and 4.6 at 8.9 eV.", "The remaining notes are on the crystal's structure and ground state.", "The magnetic order is undecided, since the lowest states are too close to rank with confidence.", "The gap depends on the order: in r²SCAN+U+rVV10 and on the same k-points, another state, with a net moment of 3.0 μB per formula unit, has a gap that is 0.16 eV narrower."]}, "run_times": {"this_property": ["HSE06 single point with band energies (32 atoms, 6 k-points, bands at 10 k-points, spin-polarised): 1.7 min on 32 vCPUs (Intel Xeon).", "r²SCAN+U+rVV10 single point with independent-particle optics (32 atoms, 48 k-points, 24-point k-mesh for the optics, 367 bands, k·p interpolation between the k-points, spin-polarised): 5.0 min on 16 vCPUs (Intel Xeon).", "r²SCAN+U+rVV10 single point with independent-particle optics (32 atoms, 48 k-points, 1 k-point for the optics, 115 empty bands, spin-polarised): 4.9 min on 16 vCPUs (Intel Xeon).", "Together these used 3.5 vCPU-hours."]}}